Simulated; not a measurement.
{"formula": "MgHg2Se3", "space_group": "Imm2", "property": "lattice thermal conductivity", "of": {"temperature_K": 600}, "method": {"name": "the phonons' Boltzmann equation with three-phonon, four-phonon and isotope scattering, and wave-like tunnelling between branches, on forces from r²SCAN+rVV10", "program": "The DFT code, phono3py 4.13 and FourPhonon 1.3, with our own scripts for the force constants", "known_error": "In our tests near 300 K, some in PBEsol, crystals that were too anharmonic for this method or had imaginary modes came out at 0.3 to 4 times the measured value."}, "notes": ["Mg and Hg are ordered here on sites with like surroundings, over which a real sample may mix them at random. The conductivity is the ordered model's. Scattering by disorder is left out, so the disordered alloy's may be several times lower, above all where it mixes unlike masses.", "An element's sites are numbered in the order in which the structure lists them.", "Wavevectors q are in the reciprocal axes of the conventional cell.", "The values leave out spin–orbit coupling."], "caution": "Some of these results are doubtful; see the notes after them.", "values": {"conductivity_W_per_m_K": null}, "structure": {"cell": {"a": 4.314, "b": 12.865, "c": 6.041}, "sites": [["Mg", "2a", 0, 0, 0], ["Hg", "4d", 0, 0.3343, 0.0058], ["Se", "2b", 0, 0.5, 0.2712], ["Se", "4d", 0, 0.1619, 0.2479]], "relaxed_in": "r²SCAN+rVV10", "starting_structure": "a calculated one from the Alexandria database"}, "ground_state": {"method": "r²SCAN+rVV10", "program": "dft", "energy_above_hull_meV_per_atom": 36, "magnetic_order": "none"}, "notes_on_the_results": {"notes": ["The conductivity isn't settled, since in displacements as large as thermal motion's at 600 K the cubic forces are 37.3% of the harmonic ones, and we trust force constants of the lattice at rest only up to 30%. The fitted force constants give no imaginary phonon.", "Its phonons' widths are on average 25.8% of their frequencies, counting none as over 100%, where we trust this perturbation theory only up to 8%. Without four-phonon scattering, whose calculated rates are unsure once they are so high, the mean width would be 10.2%. The solution itself came to 0.34 W/(m K), as a mean over directions. That and the figures below may be far off, and count as no values. In our tests, crystals that were too anharmonic mostly came out at 0.4 to 0.9 times their measured conductivities, but CuI at 4 times. The force constants were fitted to the forces in 244 randomly displaced supercells, with Born charges found by perturbation theory with r²SCAN.", "By direction, the solution came to 0.44 W/(m K) along a, 0.28 along b and 0.32 along c.", "The heat capacity is 1.46 MJ/(m³ K). In displacements as large as classical thermal motion's, the cubic forces are 37% of the harmonic ones. The strongest bonds set that figure, which says little of a loosely held atom. Over all the modes, most of which carry little heat, the phonons' widths are on average 25.8% of their frequencies, and would be 10.2% without four-phonon scattering. Four-phonon collisions make 51% of the scattering of those that carry the heat.", "Half of the heat is carried by phonons below 47 cm⁻¹, and nine tenths below 97, in a spectrum that reaches 300 and whose widest gap runs from 181 to 271. Half is carried by free paths of over 2.1 nm, in modes that hold 1.3% of the heat capacity. Half is carried by phonons that are faster than 1.4 km/s, and half by those that live longer than 1.0 ps. These medians follow whichever modes still carry the heat, so more scattering can raise them.", "By frequency, in steps of 20 cm⁻¹ from zero, the shares of the heat are 37, 10, 14, 16, 14 and 4%, with 5% above 120. By branch, counted from the lowest at each wavevector, the first 6 carry 18, 19, 2, 6, 4 and 8%, and the other 12 together 42%.", "These are the 8 modes with the largest shares of the heat on this mesh of 2,210 wavevectors, each with its number of equivalent wavevectors, its frequency, speed and lifetime, and their joint share: branch 2 at q = (0, 0, 1/13), ×2, 7 cm⁻¹, 1.6 km/s, 66 ps, 3.7%; branch 1 at q = (0, 0, 1/13), ×2, 6 cm⁻¹, 1.4 km/s, 64 ps, 2.8%; branch 1 at q = (1/17, 0, 1/13), ×4, 8 cm⁻¹, 1.4 km/s, 28 ps, 2.3%; branch 2 at q = (0, 1/5, 0), ×2, 9 cm⁻¹, 1.8 km/s, 23 ps, 2.1%; branch 2 at q = (1/17, 0, 1/13), ×4, 8 cm⁻¹, 1.2 km/s, 30 ps, 1.9%; branch 2 at q = (0, 1/5, 1/13), ×4, 9 cm⁻¹, 1.3 km/s, 24 ps, 1.8%; branch 2 at q = (1/17, 0, 0), ×2, 8 cm⁻¹, 1.8 km/s, 23 ps, 1.8%; branch 1 at q = (1/17, 0, 0), ×2, 5 cm⁻¹, 1.1 km/s, 49 ps, 1.4%. The modes nearest Γ also stand for the longer waves that the mesh misses, so their shares, and those of the lowest frequencies, depend on the mesh. The four-phonon rates are sampled at random, so the lifetime and share of a mode that is scattered mostly that way can be far off.", "It would be 98% higher without four-phonon scattering, the same with one isotope of each element, and the same by relaxation times, which treat every collision as resisting the flow. Tunnelling between modes gives 53% of it, or 0.18 W/(m K), which is left out of the shares of the heat above. Our own correction for the longest sound waves, which phono3py's mesh samples poorly, gives 5% of the conductivity. In grains of 100 nm, whose walls scatter every phonon, it is 0.33 W/(m K), or 97% as much. Of the heat in those grains, tunnelling aside, half is carried below 52 cm⁻¹ and nine tenths below 98, and the lowest three branches carry 33%. With the bulk crystal's tunnelling, the conductivity within such a grain is 0.42 W/(m K) along a, 0.27 along b and 0.29 along c. Tunnelling isn't calculated again for the mean values without four-phonon scattering, with one isotope of each element and in grains, but is held at 0.18 W/(m K).", "By the fitted force constants, the lowest optical mode at Γ is 20 cm⁻¹, moving the atoms mostly along a, with 85% of its kinetic energy on Hg and 15% on Se (15% on Se2); and the lowest mode of the waves that double the cell, at q = (1/2, 1/2, 0), is 17 cm⁻¹, moving the atoms mostly along c, with 85% of its kinetic energy on Hg and 15% on Se (11% on Se2). Under 40 cm⁻¹ the fit can be off by tens of cm⁻¹, and can hide a weak instability.", "At 600 K its phonons are strongly damped. Heat then also shifts their frequencies, which is left out, and can change the value by a third or more.", "Its harmonic spectrum, by frozen waves, leaves it unsettled whether any mode is imaginary.", "The remaining notes are on the crystal's structure and ground state.", "In r²SCAN+rVV10, a gap as narrow as this crystal's is often half the real one, or less."]}, "run_times": {"this_property": ["Drawing of randomly displaced supercells: 2 s on 4 vCPUs (AMD EPYC).", "r²SCAN+rVV10 single point, 248 runs: from 12 s (18 atoms, 32 k-points) to 71 s (30 atoms, 60 k-points) on 16 vCPUs (AMD EPYC), summing to 1.8 h.", "r²SCAN DFPT permittivity and Born charges with their ground state (6 atoms, 240 k-points, further k-points of its own for the field's response): 74 s on 16 vCPUs (Intel Xeon).", "phono3py and FourPhonon, phonon Boltzmann transport with three-phonon scattering and randomly sampled four-phonon processes, after a fit of force constants to given forces (6 atoms, 2,210 three-phonon q-points): 9.4 min on 16 vCPUs (Intel Xeon).", "Together these used 31 vCPU-hours."]}}